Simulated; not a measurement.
{"material": "amorphous SiO₂/largely crystalline HfO₂ with an oxide layer of 50% Mg and 50% U", "family": "dipole layers between amorphous silica and largely crystalline hafnia", "design": {"dopant": "U", "codopant": "Mg", "share": 50}, "added_cations_1e14_per_cm2": {"Mg": 3.63, "U": 3.63}, "method": "Learned potentials made this structure. NEP89 quenched the two films, and PET-MAD relaxed them, and then, with every mass set to 25 u, melted the middle of the stack at 5000 K, held it at 3200 K for 4.5 ps, cooled it to 1400 K in 9 ps and then to 100 K, and relaxed it. r²SCAN at 500 eV (PAW, Γ point, dipole correction) then relaxed it for up to 12 steps, towards 0.12 eV/Å. Atoms tagged 0 stayed where the potentials put them, and those tagged 2 moved as one body. The undoped stacks' and crystalline oxides' values were calculated beforehand in the DFT code, with the same PAW files. A threshold shift is the vacuum step of a blank, which is the same stack with a layer of HfO₂, less this stack's.", "check_against_measurements": "This method missed its check: for six elements, differences between mean shifts were 0.32 V off, where 0.25 was allowed and predicting no change gives 0.44. That supports a large change's direction, and not its size. The other quantities are unchecked. No measured shift was compared for U.", "limits": "There is no silicon channel, gate metal or fixed charge, and the layer was put at the interface by hand. The potentials have no explicit long-range electrostatics. PET-MAD's energies favour large dipoles more than r²SCAN's do, so it probably exaggerates differences between layers. The slab's free faces can set its gap. The melt's height is fixed by an assumed volume for each oxide, which the added thickness mostly repeats.", "note": "This is one small glass. Its step scatters from glass to glass by 0.6 to 1.2 V, depending on the layer, so only the mean of many is a prediction. A state's shares are as the DFT code divides it among the atoms, and another division would give other shares.", "zero_of_the_shifts": "The blank only adds HfO₂ to HfO₂, which should shift nothing, yet its vacuum step lies 0.26 ± 0.05 V from that of the stack with no layer, for an unknown cause. So the zero of these shifts is unsure by about that much, and those from the blank were mostly more negative than the measured ones.", "threshold_shift_of_all_cells_V": {"mean": -0.366, "standard_error": 0.068, "cells": 126, "mean_from_the_stack_with_no_layer": -0.092}, "r2SCAN": {"vacuum_step_hafnia_less_silica_eV": -1.48, "slab_gap_eV": 1.435, "highest_filled_state_shares": {"Si": 0.03, "O": 0.91, "Hf": 0.0, "U": 0.05, "Mg": 0.01}, "lowest_empty_state_shares": {"Si": 0.0, "O": 0.09, "Hf": 0.0, "U": 0.91, "Mg": 0.0}, "threshold_shift_V": -0.432, "largest_force_left_eV_per_angstrom": 0.079, "dopants": {"Mg": {"effective_coordination_number": 4.36, "oxygen_bond_angstrom": 2.044, "share_of_its_oxygens_on_Si": 0.62, "share_of_its_oxygens_on_Hf": 0.25}, "U": {"effective_coordination_number": 3.91, "oxygen_bond_angstrom": 1.961, "share_of_its_oxygens_on_Si": 0.19, "share_of_its_oxygens_on_Hf": 0.44}}, "Si_O_Si_bridges": 39, "oxygens_on_one_Si": 18, "O_O_bonds": 0}, "structure_from_the_learned_potentials": {"cell_angstrom": [10.5, 10.5, 29.0], "elements": "Si Si O O O O Si Si O Si Si Si O O Si O O O O O Si Si Si O Si Si O O Si Si O Si O O O O O Si Si O O O O O O O O O O O Si O Si O O O Si O O O Si O O O O O O O O Si Si O O O O O O O O Hf Hf O Hf Hf O O Hf O O Hf Hf O O O Hf O O O O O O O Hf O O Hf Hf Hf Hf O O Hf Hf O O O Hf Hf O O O O O O Hf O O Hf Hf O O O O Hf O O Hf O O O Hf O Hf O O U O O U O O O O O Mg O O U O Mg O O Mg O Mg U O O", "tags": "010100010111011111010101011000001110111100011011101101011010000110011010122222112222222112211212121211111112222112212221112122121212211111221111111111111111111111111111", "positions_angstrom": [[0.085, 1.847, 6.131], [1.119, 8.254, 9.179], [5.733, 1.923, 8.793], [5.209, 3.186, 15.963], [9.48, 2.924, 5.5], [9.494, 8.159, 6.071], [8.336, 3.964, 6.126], [7.283, 8.072, 12.185], [6.788, 7.422, 5.841], [1.067, 4.081, 16.102], [6.815, 2.101, 10.006], [0.332, 3.233, 11.106], [6.843, 3.628, 5.552], [3.041, 7.841, 11.948], [3.396, 8.876, 10.773], [2.195, 2.916, 16.284], [4.052, 10.2, 11.43], [7.831, 5.09, 12.891], [8.656, 5.58, 6.022], [8.54, 5.61, 10.335], [0.212, 9.227, 6.422], [1.964, 1.296, 16.375], [4.4, 2.756, 8.398], [5.056, 0.596, 16.552], [8.275, 7.118, 6.503], [8.722, 7.086, 9.666], [7.598, 1.928, 13.963], [4.267, 8.167, 5.059], [3.259, 9.254, 5.81], [3.869, 7.798, 8.178], [1.657, 8.867, 5.698], [5.261, 3.991, 5.813], [4.091, 5.638, 10.727], [0.373, 0.985, 16.636], [0.836, 7.185, 13.602], [4.216, 2.88, 5.188], [6.232, 1.239, 11.24], [6.396, 5.624, 13.456], [5.99, 6.899, 16.344], [3.717, 3.177, 9.785], [1.594, 2.156, 5.582], [10.28, 0.24, 5.935], [2.362, 7.375, 8.606], [4.436, 8.265, 9.652], [1.896, 9.231, 10.224], [8.092, 7.309, 8.123], [7.019, 3.58, 10.713], [1.302, 4.459, 11.58], [5.033, 0.693, 13.606], [3.715, 9.208, 7.38], [8.2, 4.455, 11.44], [6.462, 9.431, 12.327], [5.203, 6.975, 5.738], [3.299, 2.746, 12.784], [8.313, 3.641, 7.707], [6.152, 6.922, 12.5], [5.46, 0.155, 12.151], [0.012, 2.103, 7.732], [10.336, 7.402, 9.715], [4.516, 6.73, 7.178], [3.172, 1.799, 5.859], [5.078, 5.465, 5.113], [3.427, 1.845, 7.47], [5.818, 6.062, 20.203], [10.234, 3.567, 9.629], [3.462, 0.288, 5.302], [4.916, 3.97, 7.425], [4.472, 6.4, 16.816], [0.445, 6.127, 19.285], [9.313, 2.744, 8.6], [2.484, 7.212, 13.3], [0.502, 9.185, 8.04], [2.907, 4.48, 18.34], [4.298, 4.312, 22.128], [1.822, 2.556, 23.886], [4.631, 6.061, 23.939], [9.88, 2.554, 23.94], [1.822, 6.059, 23.886], [2.886, 2.566, 20.304], [9.269, 2.61, 18.26], [3.188, 9.558, 22.412], [7.071, 9.56, 23.884], [5.776, 7.807, 23.514], [0.524, 4.304, 23.515], [4.298, 0.809, 22.129], [1.77, 7.809, 21.927], [0.523, 7.805, 23.514], [2.503, 0.694, 14.975], [6.933, 2.155, 18.115], [0.526, 0.804, 23.515], [8.439, 9.557, 22.412], [0.473, 2.448, 19.444], [0.996, 1.848, 11.434], [9.55, 0.806, 22.128], [7.037, 4.487, 19.868], [7.021, 7.805, 21.927], [0.704, 9.614, 19.137], [1.822, 9.556, 23.886], [1.678, 5.558, 15.89], [7.072, 6.06, 23.887], [0.272, 3.658, 14.733], [2.916, 9.588, 20.283], [9.313, 6.08, 17.882], [2.71, 1.016, 17.843], [6.726, 9.614, 18.385], [1.541, 7.854, 19.828], [1.593, 4.26, 19.695], [3.187, 6.061, 22.413], [5.773, 0.807, 23.515], [4.63, 9.557, 23.939], [7.068, 2.556, 23.884], [4.255, 5.958, 18.876], [9.744, 7.952, 14.788], [9.881, 6.055, 23.937], [1.771, 4.308, 21.929], [3.269, 9.267, 16.696], [8.437, 2.554, 22.414], [8.438, 6.056, 22.412], [4.628, 2.561, 23.941], [7.996, 9.494, 20.421], [5.094, 0.925, 19.229], [5.748, 8.485, 16.092], [9.548, 4.303, 22.129], [8.132, 2.59, 20.261], [3.188, 2.56, 22.412], [7.02, 0.807, 21.928], [9.002, 8.026, 18.395], [5.773, 4.309, 23.516], [9.871, 9.632, 17.538], [7.018, 4.309, 21.93], [2.853, 6.048, 20.378], [1.771, 0.81, 21.928], [9.549, 7.806, 22.125], [7.128, 7.767, 19.652], [0.128, 4.16, 17.456], [5.053, 8.021, 19.211], [7.177, 0.728, 19.697], [5.35, 4.123, 18.815], [4.299, 7.809, 22.126], [9.88, 9.555, 23.939], [1.92, 0.846, 19.767], [6.954, 6.641, 17.667], [2.452, 7.341, 16.317], [2.702, 7.426, 18.318], [8.926, 0.63, 18.527], [9.313, 1.535, 14.77], [2.801, 5.63, 13.322], [0.684, 8.32, 16.42], [4.947, 2.409, 17.66], [8.306, 6.114, 20.204], [9.284, 6.45, 15.928], [8.47, 7.994, 13.276], [8.295, 1.729, 9.407], [8.675, 2.478, 16.284], [1.893, 1.298, 13.054], [9.446, 3.541, 11.976], [5.405, 4.366, 13.22], [3.605, 4.235, 11.694], [8.299, 4.397, 18.304], [0.824, 5.054, 13.416], [7.885, 8.048, 10.664], [0.003, 0.656, 13.643], [4.127, 9.978, 14.933], [9.066, 9.688, 15.642], [5.67, 2.541, 14.094], [4.805, 9.501, 17.869], [6.451, 6.089, 15.014], [3.171, 8.055, 14.509]]}, "structure_after_r2SCAN": {"cell_angstrom": [10.5, 10.5, 29.0], "elements": "Si Si O O O O Si Si O Si Si Si O O Si O O O O O Si Si Si O Si Si O O Si Si O Si O O O O O Si Si O O O O O O O O O O O Si O Si O O O Si O O O Si O O O O O O O O Si Si O O O O O O O O Hf Hf O Hf Hf O O Hf O O Hf Hf O O O Hf O O O O O O O Hf O O Hf Hf Hf Hf O O Hf Hf O O O Hf Hf O O O O O O Hf O O Hf Hf O O O O Hf O O Hf O O O Hf O Hf O O U O O U O O O O O Mg O O U O Mg O O Mg O Mg U O O", "tags": "010100010111011111010101011000001110111100011011101101011010000110011010122222112222222112211212121211111112222112212221112122121212211111221111111111111111111111111111", "positions_angstrom": [[0.085, 1.847, 6.131], [1.13, 8.267, 9.172], [5.733, 1.923, 8.793], [5.139, 3.427, 15.796], [9.48, 2.924, 5.5], [9.494, 8.159, 6.071], [8.336, 3.964, 6.126], [7.26, 8.184, 12.062], [6.788, 7.422, 5.841], [1.079, 4.276, 15.931], [6.836, 2.168, 9.966], [0.299, 3.348, 11.074], [6.843, 3.628, 5.552], [3.232, 8.152, 11.96], [3.452, 9.045, 10.649], [2.218, 3.122, 16.113], [4.111, 10.443, 11.111], [7.822, 5.094, 12.873], [8.656, 5.58, 6.022], [8.567, 5.696, 10.386], [0.212, 9.227, 6.422], [1.883, 1.518, 16.243], [4.4, 2.756, 8.398], [5.009, 0.853, 16.349], [8.275, 7.118, 6.503], [8.739, 7.137, 9.649], [7.407, 2.056, 13.882], [4.267, 8.167, 5.059], [3.259, 9.254, 5.81], [3.869, 7.798, 8.178], [1.657, 8.867, 5.698], [5.261, 3.991, 5.813], [3.917, 5.775, 10.593], [0.276, 1.317, 16.525], [0.88, 7.501, 13.462], [4.216, 2.88, 5.188], [6.33, 1.368, 11.268], [6.393, 5.721, 13.343], [5.953, 7.067, 16.201], [3.731, 3.233, 9.778], [1.594, 2.156, 5.582], [10.28, 0.24, 5.935], [2.362, 7.375, 8.606], [4.476, 8.303, 9.609], [1.912, 9.282, 10.176], [8.092, 7.309, 8.123], [7.009, 3.684, 10.589], [1.173, 4.631, 11.588], [4.891, 0.782, 13.442], [3.715, 9.208, 7.38], [8.18, 4.488, 11.401], [6.363, 9.494, 12.235], [5.203, 6.975, 5.738], [3.317, 2.934, 12.812], [8.313, 3.641, 7.707], [6.195, 6.979, 12.341], [5.432, 0.267, 12.016], [0.012, 2.103, 7.732], [10.355, 7.427, 9.731], [4.516, 6.73, 7.178], [3.172, 1.799, 5.859], [5.078, 5.465, 5.113], [3.427, 1.845, 7.47], [5.76, 6.301, 20.044], [10.199, 3.65, 9.595], [3.462, 0.288, 5.302], [4.916, 3.97, 7.425], [4.432, 6.599, 16.678], [0.379, 6.394, 19.063], [9.313, 2.744, 8.6], [2.53, 7.455, 13.193], [0.502, 9.185, 8.04], [2.859, 4.711, 18.166], [4.188, 4.568, 21.951], [1.711, 2.812, 23.709], [4.52, 6.317, 23.762], [9.77, 2.81, 23.763], [1.711, 6.315, 23.709], [2.8, 2.818, 20.121], [9.252, 2.837, 17.986], [3.077, 9.814, 22.236], [6.96, 9.816, 23.707], [5.665, 8.063, 23.337], [0.414, 4.56, 23.338], [4.188, 1.065, 21.952], [1.66, 8.065, 21.75], [0.413, 8.061, 23.337], [2.386, 0.843, 14.866], [6.874, 2.425, 17.887], [0.416, 1.06, 23.338], [8.328, 9.813, 22.235], [0.4, 2.683, 19.256], [1.11, 2.03, 11.326], [9.44, 1.062, 21.951], [7.002, 4.739, 19.682], [6.91, 8.061, 21.75], [0.629, 9.87, 18.954], [1.711, 9.812, 23.709], [1.645, 5.758, 15.636], [6.962, 6.316, 23.71], [0.288, 3.817, 14.569], [2.834, 9.83, 20.108], [9.253, 6.346, 17.694], [2.646, 1.222, 17.687], [6.686, 9.887, 18.182], [1.472, 8.119, 19.654], [1.524, 4.497, 19.502], [3.076, 6.317, 22.236], [5.663, 1.063, 23.338], [4.519, 9.813, 23.762], [6.958, 2.812, 23.707], [4.2, 6.196, 18.734], [9.751, 8.232, 14.617], [9.771, 6.311, 23.76], [1.66, 4.564, 21.752], [3.25, 9.466, 16.574], [8.327, 2.81, 22.237], [8.327, 6.312, 22.235], [4.517, 2.817, 23.764], [7.905, 9.765, 20.239], [5.051, 1.218, 19.033], [5.733, 8.664, 15.954], [9.438, 4.559, 21.952], [8.034, 2.835, 20.088], [3.077, 2.816, 22.235], [6.91, 1.063, 21.751], [8.912, 8.292, 18.218], [5.662, 4.565, 23.339], [9.79, 9.884, 17.366], [6.907, 4.565, 21.753], [2.764, 6.287, 20.2], [1.66, 1.066, 21.751], [9.438, 8.062, 21.948], [7.072, 8.014, 19.498], [0.142, 4.379, 17.271], [5.033, 8.245, 18.997], [7.131, 1.016, 19.533], [5.333, 4.383, 18.605], [4.189, 8.065, 21.949], [9.77, 9.811, 23.762], [1.827, 1.094, 19.6], [6.942, 6.813, 17.506], [2.387, 7.534, 16.207], [2.654, 7.653, 18.172], [8.846, 0.884, 18.343], [9.214, 1.846, 14.49], [2.804, 5.871, 13.171], [0.651, 8.557, 16.303], [4.887, 2.667, 17.485], [8.243, 6.377, 20.033], [9.288, 6.714, 15.739], [8.45, 8.147, 13.151], [8.315, 1.732, 9.417], [8.62, 2.804, 16.019], [1.893, 1.52, 12.992], [9.361, 3.458, 11.923], [5.35, 4.521, 13.064], [3.516, 4.381, 11.602], [8.336, 4.624, 18.173], [0.851, 5.347, 13.396], [7.891, 8.169, 10.566], [-0.06, 0.917, 13.462], [4.022, 10.125, 14.77], [9.062, 9.958, 15.449], [5.437, 2.676, 13.91], [4.805, 9.757, 17.672], [6.405, 6.232, 14.886], [3.19, 8.234, 14.458]]}, "run_times": ["melt and quench of 2 cells with the learned potential PET-MAD, 64 runs (168 atoms): 2,465 to 4,937 s each on 4 vCPUs (AMD EPYC, Intel Xeon).", "r²SCAN relaxation, 128 runs (168 atoms): 427 to 2,432 s each on 16 vCPUs (AMD EPYC, Intel Xeon).", "HSE06 single point, 4 runs (168 atoms): 837 to 1,033 s each on 16 vCPUs (AMD EPYC)."]}